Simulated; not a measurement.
{"what": "The least recoil energy that knocks H₂O off a surface, as in sputtering and in the ion step of plasma atomic layer etching", "surface": "a rearranged form of amorphous InGaZnO₄ with OH, then modified (added HCl: 6 in the cell, or 5.2 per nm²)", "kick": "It's given to the group H₂O, led by its O, along the outward normal. All its atoms get the same velocity, whereas a real collision usually hits one. Of a recoil of the O alone, only 89% would be the motion of the group as a whole, so its threshold could be quite different.", "series": "Other records change the material, its ending, the modifier, its coverage, the kicked atoms or the angle.", "method": "Born–Oppenheimer molecular dynamics in plane-wave PAW DFT, with r²SCAN in VASP, a cutoff of 400 eV and no dipole correction. So these trajectories have PREC = Accurate, a tolerance of 2e-6 eV for the electrons, and steps at most two thirds as long. The cell has Γ alone, Gaussian smearing of 0.08 eV, whose free energy it follows, and the PAW files Cl, Ga_d, H, In_d, O and Zn.", "search": "The kicked atoms are given one common velocity, and the rest start still, at 0 K. Velocity Verlet moves them on VASP's forces, with no thermostat and a time step that keeps each move under about 0.1 Å. As bonds stretch, the electrons are solved again from spin-polarised starts, and a lower state is taken. A trial near the threshold then goes back to about where that state became the lower. The energy that it still gains is added to the outward motion of the kicked atoms and their ligands. A trial ends once the leading atom has turned back, or has come clear, with whatever it carries, by 2.5 Å more than the covalent radii's sum and at least 4 Å, or by 0.8 Å less once it's over the whole slab and pulled by under 0.2 eV/Å. One that does neither in 1.6 ps or 1,050 steps, or that nears the slab's next image, counts as not leaving. One that is clear counts as leaving if it has energy to spare. That is its kinetic energy along the normal, less the binding that remains and the numerical drift of the total energy, of which a hot molecule, or one with atoms that weren't kicked, is charged only its rise's share. The binding comes from the slab and the fragment calculated apart, each neutral and as it stands. Kicks are tried until one that takes it off and one that doesn't lie within 6%. That assumes that a stronger kick never does less, which can fail where the atom runs into others or can take them with it. Where that seemed likely, a weaker kick was tried too.", "limits": "This is one site and one direction, and counts only the first flight. What leaves is taken to be neutral, and the electrons stay in their lowest state that was found. Their total spin is free to change, which a real flight may be too quick for, and would then cost more. There are no vibrations, which would spread the threshold, and no spin–orbit coupling, which would lower it for a heavy open-shell atom. It isn't the ion energy at which sputtering begins, since an ion passes on only part of its energy, and that has to be turned outwards.", "check_against_measurements": "Three thresholds in r²SCAN were checked against electron-beam damage. A threshold's largest part is the energy to free an atom, which was checked by 24 elements' cohesive energies, without zero-point or spin–orbit terms. In r²SCAN those are a mean of 0.36 eV (6%) off, and the differences between elements 0.51 eV (25%), of which 94% have the right sign. The three thresholds meet the marks that were set beforehand, and those differences miss theirs, of 20%. Neither check has a surface of this sort, so it's unchecked.", "slab": "Ga₁₂In₁₂Zn₁₂Cl₆H₂₀O₅₅, over 116 Å². The slab was cut from a glass that the learned potential PET-MAD-S 1.6 quenched from the melt, and that r²SCAN+rVV10 relaxed to zero stress. Its lower part is held, and carries three split water molecules. That potential placed the water, and annealed the slab, and r²SCAN+rVV10 then chose among several forms. This is one patch of 1.2 nm² of one glass, whose sites differ from each other and from other patches'. All that, and any count in its name, describes the surface as it was first made. A further search with nothing added, on learned potentials and then in DFT, found a rearranged form, which is the start here. Its energy against the first, in eV a cell, is -0.44 in r²SCAN+rVV10, -0.20 in RPBE and -0.43 in rev-vdW-DF2. Back bonds broken: 3 Ga–O, 2 In–O and 1 Zn–O. New ones: 2 In–O, 1 Ga–O and 1 Zn–O. A real surface needn't have this form. The modified layer is the lowest, in r²SCAN+rVV10 in our DFT code, of those that learned potentials proposed after 8,486 trial structures. A plasma leaves a layer that is less ordered, and often thicker. Its lattice is r²SCAN+rVV10's, from our DFT code. Its free atoms were relaxed in r²SCAN in VASP, to a largest force of 0.03 eV/Å.", "threshold_in_r²SCAN": {"eV": 1.11, "between_eV": [1.061, 1.119], "found": "where the spare energy vanishes, by interpolation", "the_O_leaves_just_above_it_as": "H₂O", "ratio_to_the_frozen_removal_energy": 0.93}, "the_kicked_atoms": {"about": "In r²SCAN, before the kick. Bonds are judged by distance, up to 1.25 times the covalent radii's sum, but none is counted between a compound's cations, and only one for an H on a non-metal. Bader's charges scatter by about 0.1 e between like atoms.", "kicked_mass_Da": 18.0, "depth_of_the_O_under_the_highest_atom_Å": 1.08, "bonds_to_the_rest_Å": "none", "bonds_within_the_group_Å": {"O–H": [0.97, 0.98]}, "nearest_contact": "O–H, at 1.44 Å. With no bond by that rule, it may still be held by its charge or by hydrogen bonds.", "Bader_charges_e": {"the_kicked_O": -1.36, "the_whole_group": 0.03}, "the_slab's_gap_on_these_k_points_eV": 2.18}, "frozen_removal_energy": {"about": "The energy to take the kicked atoms far away with every atom frozen, theirs and the slab's, as single points on the r²SCAN structure. The slab and the free atoms are each neutral, and each the lowest that a few starting spins led to. The other methods start from r²SCAN's electronic states, and only rVV10 has long-range dispersion. Nothing relaxes, so it's more than a desorption energy.", "eV": {"r²SCAN": 1.2, "r²SCAN+rVV10": 1.31, "PBEsol": 1.26, "RPBE": 0.72, "HSE06": 1.08}, "the_methods": "agree that it costs energy", "spread_eV": 0.58, "spread_%_of_r²SCAN's": 48.7, "moments_in_r²SCAN_μB": {"free H₂O": 0, "the slab that is left": 0.0}}, "trials_in_r²SCAN": [{"kick_eV": 1.061, "outcome": "H₂O comes clear, but would fall back", "after_fs": 269, "steps_calculated": 269, "highest_rise_of_the_group's_centre_Å": 3.6, "kinetic_energy_along_the_normal_eV": 0.03, "binding_that_remains_eV": 0.09, "spare_eV": -0.06, "drift_of_the_total_energy_%_of_the_kick": -0.5}, {"kick_eV": 1.119, "outcome": "H₂O leaves", "after_fs": 229, "steps_calculated": 229, "highest_rise_of_the_group's_centre_Å": 3.78, "kinetic_energy_along_the_normal_eV": 0.09, "binding_that_remains_eV": 0.07, "spare_eV": 0.02, "drift_of_the_total_energy_%_of_the_kick": -0.5}], "the_slowest_flight_that_left": {"about": "In r²SCAN, after the kick of 1.119 eV. The rise, the kinetic energy and the pull are along the normal, for the centre of mass of the kicked atoms with any ligands that hung on them, less any that have broken away. Their moment is that within the PAW spheres, which hold only part of it.", "columns": ["fs", "rise_Å", "kinetic_energy_eV", "the_cell's_potential_energy_eV", "pull_back_eV_per_Å", "moment_μB"], "rows": [[16.0, 0.52, 0.83, 0.25, 0.72, 0.0], [34.0, 1.01, 0.55, 0.45, 0.48, 0.0], [57.0, 1.51, 0.37, 0.65, 0.26, 0.0], [84.0, 2.0, 0.26, 0.72, 0.18, 0.0], [117.0, 2.5, 0.18, 0.77, 0.12, 0.0], [156.0, 3.01, 0.13, 0.82, 0.08, 0.0], [201.0, 3.5, 0.1, 0.86, 0.05, 0.0]], "hardest_pull_eV_per_Å": 0.74, "at_a_rise_of_Å": 0.46, "as_H₂O_comes_clear": {"angle_from_the_normal_deg": 16, "kinetic_energy_of_its_sideways_motion_eV": 0.01, "kinetic_energy_of_its_rotation_and_vibration_eV": 0.01, "kinetic_energy_of_the_slab_eV": 0.14, "largest_move_of_an_atom_of_the_slab_Å": 1.33}}, "tests_of_the_method": {"The frozen removal energy in r²SCAN on a shifted 2×2 mesh": {"eV": 1.2, "difference_eV": 0.0, "difference_%": 0.0}}, "structure": {"about": "In Å, with atoms counted from 0.", "cell": [[10.829, 0.0, 0.0], [0.318, 10.751, 0.0], [0.0, 0.0, 27.6]], "symbols": ["O", "O", "Zn", "Zn", "O", "In", "In", "O", "O", "O", "Zn", "O", "O", "In", "Ga", "Ga", "O", "O", "O", "O", "O", "Zn", "O", "In", "In", "O", "O", "O", "O", "In", "O", "In", "Zn", "O", "Ga", "Zn", "In", "O", "Zn", "O", "O", "H", "H", "O", "H", "H", "O", "H", "H", "In", "O", "O", "O", "O", "Ga", "O", "O", "Zn", "O", "O", "Ga", "O", "O", "O", "Ga", "Ga", "In", "Zn", "In", "Ga", "Ga", "O", "O", "O", "O", "Ga", "O", "O", "O", "H", "O", "O", "H", "H", "H", "H", "H", "Cl", "Cl", "Zn", "In", "O", "O", "O", "O", "Zn", "Zn", "O", "Ga", "Ga", "O", "O", "O", "O", "H", "O", "H", "H", "H", "H", "Cl", "H", "Cl", "H", "Cl", "Cl", "H"], "positions": [[8.868, 9.608, 3.05], [4.489, 2.702, 5.114], [3.717, 7.121, 3.902], [6.086, 3.032, 4.03], [6.423, 4.947, 3.963], [3.377, 4.463, 5.578], [2.622, 1.39, 5.402], [1.716, 3.176, 5.243], [3.888, 10.652, 4.162], [0.259, 7.92, 5.051], [0.766, 6.134, 4.088], [2.601, 5.678, 4.016], [10.501, 5.272, 5.447], [7.698, 0.346, 4.124], [4.83, 9.322, 5.173], [9.493, 8.29, 4.071], [5.386, 7.717, 4.442], [3.435, 8.628, 6.243], [8.09, 4.944, 6.619], [6.345, 10.305, 5.376], [8.415, 7.617, 5.45], [1.709, 9.127, 5.236], [9.246, 10.39, 5.787], [6.727, 6.307, 5.645], [10.23, 7.105, 6.838], [7.258, 2.042, 5.269], [2.184, 5.177, 7.183], [3.678, 0.929, 7.12], [9.913, 2.411, 6.734], [0.573, 3.853, 6.89], [4.987, 5.459, 6.582], [7.68, 9.351, 6.783], [4.381, 7.154, 7.381], [0.994, 0.127, 5.881], [10.218, 0.599, 6.681], [8.079, 2.971, 6.749], [5.629, 1.426, 6.6], [6.286, 7.765, 7.385], [2.419, 8.978, 7.968], [6.467, 2.804, 7.964], [10.09, 6.826, 2.95], [9.985, 6.903, 2.0], [9.552, 5.044, 5.396], [6.706, 1.677, 2.732], [6.159, 1.301, 2.038], [6.772, 5.285, 3.134], [2.513, 8.651, 3.381], [1.832, 8.44, 2.737], [3.297, 10.146, 3.561], [2.288, 5.437, 9.232], [0.532, 8.53, 7.849], [3.321, 7.392, 8.907], [10.37, 5.419, 8.195], [7.051, 5.727, 9.16], [10.21, 9.345, 9.053], [8.727, 8.337, 8.385], [6.423, 0.029, 8.164], [5.662, 4.625, 8.265], [2.486, 10.399, 9.268], [1.511, 2.392, 8.321], [2.926, 1.24, 8.779], [9.866, 0.367, 8.521], [4.31, 1.611, 9.993], [8.689, 3.111, 9.552], [8.693, 4.951, 8.777], [7.06, 7.598, 9.196], [6.867, 1.616, 9.656], [4.14, 8.147, 10.528], [10.647, 2.245, 9.522], [4.521, 3.296, 10.75], [8.03, 3.822, 11.434], [0.871, 3.99, 10.546], [6.351, 3.14, 11.017], [5.801, 8.994, 9.824], [9.116, 5.305, 10.878], [0.092, 5.58, 11.487], [7.511, 5.059, 12.816], [3.445, 3.541, 12.242], [1.184, 6.687, 10.471], [1.667, 7.424, 10.944], [2.731, 0.868, 12.229], [4.117, 4.472, 9.425], [3.855, 7.598, 14.031], [6.143, 10.158, 8.699], [3.475, 4.483, 12.495], [6.572, 5.179, 13.033], [0.718, 5.138, 13.891], [4.771, 6.441, 12.031], [5.759, 10.077, 13.005], [9.346, 0.5, 11.944], [1.385, 2.794, 12.372], [7.729, 7.886, 11.018], [0.264, 1.236, 11.29], [10.145, 7.103, 12.448], [7.725, 0.166, 10.858], [10.157, 7.969, 14.192], [1.704, 10.334, 11.065], [10.571, 9.385, 10.858], [8.349, 6.67, 12.235], [6.898, 9.524, 11.287], [13.831, 0.105, 14.583], [8.921, 2.506, 12.418], [13.398, 8.667, 11.579], [0.928, 4.839, 12.991], [13.535, 8.501, 12.539], [3.107, 8.184, 14.234], [2.218, 0.511, 14.993], [10.431, 8.535, 11.357], [2.934, 0.521, 13.21], [3.556, 0.929, 11.702], [11.463, 7.001, 15.661], [2.435, 7.667, 14.731], [9.857, -0.494, 13.956], [3.247, 9.877, 14.635], [7.831, 7.632, 14.339], [0.848, 2.292, 14.677], [8.943, 2.685, 13.37]], "held_atoms": [0, 1, 2, 3, 4, 5, 6, 7, 8, 9, 10, 11, 12, 13, 14, 15, 16, 17, 18, 19, 20, 21, 22, 23, 24, 25, 26, 27, 28, 29, 30, 31, 32, 33, 34, 35, 36, 37, 38, 39, 40, 41, 42, 43, 44, 45, 46, 47, 48], "kicked_atoms": [100, 106, 113], "direction_of_the_kick": [0, 0, 1], "moves_of_over_0.2_Å_by_the_end_of_the_trial_at_1.119_eV": {"O 77": [-0.03, -0.24, 0.04], "O 80": [-0.09, -0.39, 0.36], "H 82": [-0.04, 1.16, 0.67], "H 84": [0.05, -0.3, 0.2], "O 100": [0.1, -0.42, 3.86], "O 103": [-0.19, -0.06, 0.09], "O 105": [-0.19, 0.84, 0.24], "H 106": [0.67, 0.1, 3.3], "H 108": [-0.36, -0.6, 0.18], "H 109": [0.06, -0.42, 0.69], "H 111": [-0.13, 0.76, 0.23], "H 113": [-0.16, 0.1, 3.02], "Cl 115": [0.24, -0.16, 0.08]}}, "run_times": ["r²SCAN relaxation in VASP (117 atoms): 791 s on 32 vCPUs (AMD EPYC).", "single point in VASP (r²SCAN), 6 runs (114 to 117 atoms): 98 to 362 s each on 32 vCPUs (AMD EPYC, Intel Xeon).", "single points of a free atom or molecule in VASP, in several spin states (r²SCAN), 3 runs (3 atoms): 46 to 76 s each on 16 vCPUs (AMD EPYC, Intel Xeon).", "a leg of a r²SCAN trajectory in VASP, 16 runs (117 atoms): 3,021 to 8,885 s each on 32 vCPUs (AMD EPYC, Intel Xeon).", "single points in VASP (r²SCAN, r²SCAN+rVV10, PBEsol, RPBE), 2 runs (114 to 117 atoms): 231 to 325 s each on 32 vCPUs (AMD EPYC).", "single points of a free atom or molecule in VASP, in several spin states (r²SCAN, r²SCAN+rVV10, PBEsol, RPBE) (3 atoms): 60 s on 16 vCPUs (AMD EPYC).", "r²SCAN single point in VASP, with Bader's charges by critic2 (117 atoms): 160 s on 32 vCPUs (AMD EPYC).", "single points in VASP (r²SCAN, HSE06), 2 runs (114 to 117 atoms): 757 to 779 s each on 32 vCPUs (AMD EPYC, Intel Xeon).", "single points of a free atom or molecule in VASP, in several spin states (r²SCAN, HSE06) (3 atoms): 37 s on 16 vCPUs (Intel Xeon)."]}